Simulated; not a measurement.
{"formula": "ScRhPt6", "space_group": "P4/mmm", "property": "relaxed structure and formation energy", "method": {"name": "r²SCAN", "program": "our DFT code", "known_error": "On alloys and other crystals with few anions or none in our tests, it missed measured formation enthalpies by 0.05 eV per atom and volumes by 1.5% on average. Its competing phases and elements may have used any of our builds. Put on one zero, their energies agreed within 0.13 meV per atom in nine of ten, but about one magnetic run in fifty ended in another state."}, "notes": ["A learned potential took the relaxation's first steps, and DFT finished it. No distortion of lower symmetry was looked for, except any that an order of spins or orbitals brings, so the crystal may be unstable against one.", "The values with spin–orbit coupling rest on a further run, with no atom moved and the spins started along c. All the others leave it out. In our tests on six compounds, our DFT code and VASP differed by 0.01 eV per atom on average in the coupling's effect on the formation energy.", "The hull is built from a list of measured and predicted phases of these elements, in the same method. Most of those were relaxed by a learned potential and then loosely by DFT, which in a few left the potential's cell as it was.", "In our tests the cohesive energies of 22 transition metals missed by 0.4 eV per atom on average, and a compound carries its elements' errors in proportion.", "The states at the Fermi level are averaged over about 0.1 eV.", "A label such as Pt1 counts that element's sites, in the structure's order.", "The formation energy is relative to hcp Sc (ferromagnetic in r²SCAN, unlike the real metal; the moments lower that metal by about 40 meV per Sc atom), fcc Rh and fcc Pt.", "Our list of phases has no other structure of this formula, so none was compared.", "The magnetic orders were compared without spin–orbit coupling, which is strong on Rh, and can change which is lowest.", "r²SCAN can give a metal moments that are too large, or that the real one lacks, and can choose the wrong order."], "structure": {"cell": {"a": 5.564, "c": 3.988}, "sites": [["Sc", "1a", 0, 0, 0], ["Rh", "1c", 0.5, 0.5, 0], ["Pt", "2f", 0, 0.5, 0], ["Pt", "4k", 0.2529, 0.2529, 0.5]], "relaxed_in": "r²SCAN", "before_relaxation": {"source": "a calculated one from the Alexandria database", "space_group": "P4/mmm", "cell": {"a": 5.627, "c": 3.989}, "sites": [["Sc", "1a", 0, 0, 0], ["Rh", "1c", 0.5, 0.5, 0], ["Pt", "2f", 0, 0.5, 0], ["Pt", "4k", 0.2524, 0.2524, 0.5]]}}, "values": {"formation_energy_eV_per_atom": -0.529, "energy_above_hull_meV_per_atom": 47, "cohesive_energy_eV_per_atom": 5.97, "band_gap_eV": 0.0, "states_at_fermi_level_per_eV_per_atom": 0.97, "unenhanced_sommerfeld_coefficient_mJ_per_K2_per_mol_of_atoms": 2.29, "density_g_per_cm3": 17.73, "volume_Å3_per_atom": 15.43, "magnetic_order": "ferromagnetic", "kind_of_order_is_decided_in_this_method": true, "net_moment_μB_per_formula_unit": 2.29, "formation_energy_with_spin_orbit_eV_per_atom": -0.511, "band_gap_with_spin_orbit_eV": 0.0, "states_at_fermi_level_with_spin_orbit_per_eV_per_atom": 1.02, "dimensions_of_bonding": 3, "is_polar": false, "nearest_neighbours_Å": {"Pt–Pt": 2.75, "Rh–Pt": 2.78, "Sc–Pt": 2.78}, "neighbours": {"Sc": "12 Pt (4 at 2.78 and 8 at 2.82 Å) [cuboctahedron]", "Rh": "12 Pt (4 at 2.78 and 8 at 2.79 Å) [cuboctahedron]", "Pt1": "2 Sc at 2.78 Å, 2 Rh at 2.78 Å and 8 Pt at 2.80 Å [cuboctahedron]", "Pt2": "8 Pt (2 at 2.75, 4 at 2.80 and 2 at 2.81 Å), 2 Rh at 2.79 Å and 2 Sc at 2.82 Å [cuboctahedron]"}, "shortest_distances_of_other_pairs_Å": {"Sc–Rh": 3.93, "Sc–Sc": 3.99, "Rh–Rh": 3.99}, "lowest_mixture_of_other_formulas": [{"formula": "ScPt8", "space_group": "I4/mmm", "share_of_atoms": 0.45, "formation_energy_eV_per_atom": -0.518, "structure_is_from": "OQMD"}, {"formula": "ScPt3", "space_group": "Pm-3m", "share_of_atoms": 0.3, "formation_energy_eV_per_atom": -1.119, "structure_is_from": "the Materials Project"}, {"formula": "RhPt", "space_group": "I4_1/amd", "share_of_atoms": 0.25, "formation_energy_eV_per_atom": -0.029, "structure_is_from": "Alexandria"}], "energy_above_that_mixture_meV_per_atom": 47}, "run_times": {"relaxation_and_ground_state": ["The learned potential PET-MAD, first guess at the structure, which DFT may not use (8 atoms): 18 s on 4 vCPUs (AMD EPYC).", "Our DFT code, r²SCAN single point, 10 runs: from 9 s (8 atoms, 72 k-points, spin-polarised) to 26 s (8 atoms, 700 k-points, spin-polarised) on 4 vCPUs (Intel Xeon), summing to 2.8 min.", "Our DFT code, r²SCAN single point, 4 runs (spin-polarised): from 16 s (16 atoms, 160 k-points, light settings) to 90 s (32 atoms, 80 k-points, light settings) on 16 vCPUs, summing to 2.7 min.", "Our DFT code, r²SCAN relaxation, 2 runs (spin-polarised): 12 s (8 atoms, 300 k-points, 5 steps) and 16 s (16 atoms, 150 k-points, 4 steps) on 16 vCPUs (Intel Xeon).", "Our DFT code, r²SCAN single point with band energies (8 atoms, 700 k-points, bands at 183 k-points, spin-polarised): 18 s on 16 vCPUs (Intel Xeon).", "Our DFT code, r²SCAN single point with density of states (8 atoms, 250 k-points, 2,000-point k-mesh for the density of states, spin-polarised): 10 s on 16 vCPUs (AMD EPYC).", "Our DFT code, r²SCAN+SOC single point with density of states (8 atoms, 250 k-points, 2,000-point k-mesh for the density of states): 23 s on 16 vCPUs (AMD EPYC).", "Together these used 77 vCPU-minutes."]}}